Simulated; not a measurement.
{"formula": "InF3", "space_group": "R-3c", "property": "point defect", "of": {"defect": "Hf on In's site"}, "method": {"name": "r²SCAN supercell at one k-point, searched from several starting structures in PBEsol, relaxed in VASP, given its energies by single points in our DFT code, corrected for its size, and set against HSE06's band edges", "program": "VASP 6.6.1 for the supercells' structures, with our DFT code for their energies, our DFT code for the band edges and the permittivity, and pydefect 0.10.1 for the correction", "known_error": "Twenty donors' levels were 0.15 eV from measured ones on average, but the seven deeper than 0.1 eV were 0.4 off and the worst 1.4; formation energies were 0.5 eV off for Schottky and Frenkel pairs, nearly all in halides, and a like calculation of neutral oxygen vacancies was 0.8 eV off. All those tests but the oxygen vacancies' had VASP's energies for the supercells, and not our DFT code's. The cells weren't relaxed again in our DFT code, which would usually change the energies only slightly."}, "notes": ["Charges from +1 to −1 were calculated, in a supercell of 64 atoms whose images lie 10.6 Å apart. There, at one mean-value k-point, away from Γ, VASP relaxed nine defect structures with PBEsol, and then, with r²SCAN, the best at each charge that the defect held. A relaxation stops, often at its first step in the second functional, once it is predicted to gain under 4 meV more in the first or 8 meV in the second, and that gain is counted. One that runs out of steps may have up to 50 meV left. The size correction (after Kumagai and Oba) uses a static permittivity of 5.8 to 6.5 by axis.", "Spin–orbit coupling is left out, though it is strong in the 5d shell of Hf, so any level or spin that involves that shell is less sure.", "The remaining notes are on the crystal's structure and ground state.", "The gap of a halide in r²SCAN is typically 25 to 35% too narrow, by our tests."], "caution": "Some of these results are doubtful; see the notes after them.", "values": {"host_band_gap_eV": 6.45, "stable_charges": [1, 0], "further_charges_may_be_stable": true, "transition_levels": [{"charges": "+1/0", "above_valence_band_eV": null, "below_conduction_band_eV": null}], "formation_energy_with_fermi_level_at_valence_band_top_eV": {"+1": -5.32, "0": null}, "formation_energy_with_fermi_level_in_mid_gap_eV": -2.1, "growth_for_these_energies": {"favours_the_defect": "most", "chemical_potentials_from_elements_at_0_K_eV": {"Hf": -5.53, "In": -0.05}, "in_equilibrium_with": ["solid InF₂ from Alexandria", "solid InHf₃F₁₅ (structure by analogy)"]}, "unpaired_electrons": {"+1": 0, "0": 1}}, "structure": {"cell": {"a": 5.294, "c": 14.604}, "sites": [["In", "6b", 0, 0, 0], ["F", "18e", 0.3667, 0, 0.25]], "relaxed_in": "r²SCAN", "starting_structure": "a measured one from the Crystallography Open Database"}, "ground_state": {"method": "r²SCAN", "program": "our DFT code", "energy_above_hull_meV_per_atom": 0, "magnetic_order": "none"}, "notes_on_the_results": {"notes": ["Aligned by the mean electrostatic potential, HSE06's valence-band top lies 0.97 eV below r²SCAN's, and its conduction-band bottom 0.35 eV above r²SCAN's, whose gap is 5.13 eV with the supercell's settings. Unless it is said below, a deep level stays put while those edges move, so its depth changes by that edge's shift.", "The formation energies and levels are from single points in our DFT code with r²SCAN, at the same k-point, on the structures that VASP relaxed: the perfect cell's and the defect's at a charge of +1, and also as the trapped electron distorts it. The elements' energies are our DFT code's too, as the chemical potentials are. The structures, the spins, the orbitals that decide which states count and the relaxation that follows a capture are VASP's. So are r²SCAN's own gap and band edges above.", "It isn't known whether the defect can turn negative.", "At a charge of +1, it has 6 F at 2.00 Å, where In had 6 F at 2.08 Å. At a charge of 0 the defect has the localised electron. 50% of its orbital is on one In. The In's 6 bonds to F, of 2.07 to 2.15 Å, lengthen by between 0.13 and 0.23 Å.", "The following capture's numbers are only for information, and aren't settled, since the energy of one of its two charges isn't. At a charge of 0 the defect can capture a hole from the valence-band top, which frees 6.20 eV. The atoms then move, by 2.7 amu^½ Å in mass-weighted distance, and give 1.50 eV to phonons, so the emission peaks at 4.70 eV. Of that relaxation, 0.48 eV is the correction for the cell's size, mostly for the ions' polarisation beyond it. The motion and its forces are only those within the cell. By the forces that set off that motion, the phonons' mean energy is 53 meV, and so the Huang–Rhys factor is 28. That makes the band 0.67 eV wide at half its height in the cold, and 0.76 eV at 300 K. The two states' parabolas cross 3.7 eV up, which is the classical barrier to capture without light. Any error in HSE06's gap passes into these energies.", "Where Hf has a partly filled d or f shell, its levels are less sure, since r²SCAN misplaces such a shell. At a charge of −1 the extra electrons spread widely from each of the search's usual starting structures that settled in PBEsol, whose conduction band lies too low. So three distorted starting structures were relaxed again at a k-point where that band lies 0.56 eV higher. None gave a settled structure with those electrons localised in the gap. A DX centre isn't ruled out.", "At a charge of 0 the electron is loosely trapped. In our tests such ones came out up to 1.1 eV deeper than in HSE06, so that charge's energy and levels aren't settled.", "These numbers aren't settled, and are only for information. With the Fermi level at the valence-band top, the formation energy came out at 0.88 eV at a charge of 0. A localised carrier's energy is from an orbital of the distorted cell without it, and moves with its band edge from r²SCAN to HSE06. Counted from the valence-band top, the runs put the level (+1/0) at 6.21 eV.", "F₂ is taken as no richer than at 1000 K and 1 bar, and all else is at 0 K. With the Fermi level less than 5.32 eV above the valence-band top its energy is below zero, so it would form until it had pushed the Fermi level back.", "Only the nearest neighbours are listed, so longer bonds may be left out. HSE06 often makes so wide a gap too narrow, by a few tenths of an eV or, in the widest, by over 2 eV, so levels may lie further from one edge or both than is given, and one just inside the true gap may be missed. The edges' error also passes into the formation energies of charged states, and of those with a shallow or localised carrier."]}, "run_times": {"this_property": ["Our DFT code, r²SCAN single point (8 atoms, 108 k-points): 9 s on 4 vCPUs (Intel Xeon Platinum 8375C).", "Our DFT code, HSE06 single point with band energies (8 atoms, 50 k-points, bands at 2 k-points): 12 s on 16 vCPUs (AMD EPYC).", "Our DFT code, r²SCAN single point with band energies (8 atoms, 196 k-points, bands at 4 k-points): 7 s on 4 vCPUs (AMD EPYC).", "Our DFT code, r²SCAN DFPT Γ-point phonons, permittivity and Born charges with their ground state (8 atoms, 108 k-points, further k-points of its own for the field's response): 16 s on 16 vCPUs (AMD EPYC).", "pydefect, finite-size charge corrections, 12 runs: 2 to 4 s each on 4 vCPUs (AMD EPYC), summing to 36 s.", "Our DFT code, r²SCAN single point, 3 runs (64 atoms, 1 k-point): from 11 s to 18 s (charged cell) on 4 vCPUs (Intel Xeon), summing to 41 s.", "Our DFT code, r²SCAN single point with band energies (8 atoms, 196 k-points, bands at 18 k-points): 8 s on 4 vCPUs (Intel Xeon).", "Its runs, timed or not, include those on the perfect crystal, and any on an element, but not those behind its hull of competing phases."]}}